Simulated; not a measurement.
{"formula": "TaCrB3", "space_group": "Cmcm", "property": "Bader charges", "method": {"name": "r²SCAN, with Bader's analysis of the density", "program": "our DFT code", "known_error": "In our tests on over 100 crystals, our DFT code's and VASP's mean charges of an element differed by 0.01 e in the median, and by about 0.3 e at most, in perchlorates, where our DFT code's match a calculation with all the electrons."}, "notes": ["Sites are numbered by element in the order of the structure's list, and are given only where an element's atoms differ by 0.05 e or more.", "A Bader charge is not an oxidation state: in a salt it's usually smaller, and in an alloy it also counts how the atoms share the space.", "Our own script averages the atoms' charges, and gives any maximum of the density on a bond between two like atoms of a non-metal or metalloid to those atoms.", "Electrons between the atoms, as in an electride, count as an atom's unless the density has a maximum there.", "The values leave out spin–orbit coupling.", "The remaining notes are on the crystal's structure and ground state.", "r²SCAN puts the magnetic metals Cr, Fe and Co too low in energy beside many of their compounds, so one that has been made can seem unstable, most of all where that element is among its competing phases.", "A non-collinear magnetic order, of which none was calculated, may be lower.", "r²SCAN can give a metal moments that are too large, or that the real one lacks, and can choose the wrong order."], "structure": {"cell": {"a": 3.237, "b": 18.404, "c": 3.025}, "sites": [["Ta", "4c", 0, 0.0736, 0.25], ["Cr", "4c", 0, 0.795, 0.25], ["B", "4c", 0, 0.3755, 0.25], ["B", "4c", 0, 0.4755, 0.25], ["B", "4c", 0, 0.6758, 0.25]], "relaxed_in": "r²SCAN", "starting_structure": "a calculated one from the Alexandria database"}, "values": {"mean_charges_e": {"Ta": 1.57, "Cr": 0.9, "B": -0.82}, "charges_of_unlike_sites_e": {"B1": -0.86, "B2": -0.84, "B3": -0.77}, "mean_basin_volumes_Å3": {"Ta": 11.0, "Cr": 9.3, "B": 8.2}}, "ground_state": {"method": "r²SCAN", "program": "our DFT code", "energy_above_hull_meV_per_atom": 13, "magnetic_order": "antiferromagnetic"}, "run_times": {"this_property": ["Our DFT code, r²SCAN single point with Bader charges (20 atoms, 800 k-points, spin-polarised): 2.0 min on 16 vCPUs (AMD EPYC)."]}}